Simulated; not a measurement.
{"formula": "Ba2SrRhO6", "space_group": "Fm-3m", "property": "infrared spectrum", "method": {"name": "r²SCAN, from the harmonic vibrations at Γ and the Born charges, with those charges from Berry phases, and with the electronic permittivity in HSE06", "program": "our DFT code", "known_error": "In our tests of r²SCAN on 200 measured infrared and Raman lines of 41 crystals, half of the frequencies were within 1.6% and nine in ten within 7%, soft ones worst, but no intensity was compared with a measurement; none of those tests was on a magnet."}, "notes": ["In our tests HSE06's electronic permittivity was 5% below the measured one in MnO, and 7 to 25% below PBEsol+U's in four oxides.", "By symmetry, the optical modes are A1g + Eg + 2T2g, seen in Raman spectra alone; 4T1u, seen in infrared spectra alone; and T1g + T2u, seen in neither.", "Only a few kinds of bond are examined in naming a mode's motion, so it may also stretch others.", "The magnetic order has less symmetry than the atoms, and the modes are averaged over its domains, so any splitting that it causes is left out.", "The lines are at their harmonic, transverse frequencies, and a negative one is imaginary. Stability away from Γ wasn't calculated. Intensities are areas, averaged over directions and for a mole of the formula as it's written. A relative one has the largest as 100, and is null where symmetry forbids the line. Only the main shares of the kinetic energy are given.", "The remaining notes are on the crystal's structure and ground state.", "r²SCAN can choose the wrong magnetic order, or give one to a crystal that really has none."], "caution": "Some of these results are doubtful; see the notes after them.", "values": {"infrared_active_lines": 4, "strongest_line_cm-1": null, "as_calculated_for_the_unstable_structure": {"strongest_line_cm-1": 602, "its_intensity_km_per_mol": 6432, "total_intensity_km_per_mol": 10989, "highest_polar_longitudinal_frequency_cm-1": 723, "lines": [{"frequency_cm-1": -109, "symmetry": "T1g", "relative_intensity": null, "raman_active": false, "kinetic_energy": "O 100%", "motion": "turns RhO₆ groups"}, {"frequency_cm-1": 73, "symmetry": "T1u", "relative_intensity": 19, "raman_active": false, "kinetic_energy": "Ba 49%, O 27%, Rh 18%"}, {"frequency_cm-1": 79, "symmetry": "T2g", "relative_intensity": null, "raman_active": true, "kinetic_energy": "Ba 99%"}, {"frequency_cm-1": 183, "symmetry": "T2u", "relative_intensity": null, "raman_active": false, "kinetic_energy": "O 100%", "motion": "bends RhO₆ groups"}, {"frequency_cm-1": 195, "symmetry": "T1u", "relative_intensity": 26, "raman_active": false, "kinetic_energy": "Sr 73%, O 24%"}, {"frequency_cm-1": 338, "symmetry": "T1u", "relative_intensity": 26, "raman_active": false, "kinetic_energy": "Rh 52%, O 43%", "motion": "bends RhO₆ groups"}, {"frequency_cm-1": 357, "symmetry": "T2g", "relative_intensity": null, "raman_active": true, "kinetic_energy": "O 99%", "motion": "bends RhO₆ groups"}, {"frequency_cm-1": 496, "symmetry": "Eg", "relative_intensity": null, "raman_active": true, "kinetic_energy": "O 100%", "motion": "stretches Rh–O antisymmetrically"}, {"frequency_cm-1": 602, "symmetry": "T1u", "relative_intensity": 100, "raman_active": false, "kinetic_energy": "O 90%", "motion": "stretches Rh–O antisymmetrically"}, {"frequency_cm-1": 743, "symmetry": "A1g", "relative_intensity": null, "raman_active": true, "kinetic_energy": "O 100%", "motion": "stretches Rh–O symmetrically"}]}}, "structure": {"cell": {"a": 8.545}, "sites": [["Ba", "8c", 0.25, 0.25, 0.25], ["Sr", "4a", 0, 0, 0], ["Rh", "4b", 0.5, 0.5, 0.5], ["O", "24e", 0.2759, 0, 0]], "relaxed_in": "r²SCAN", "starting_structure": "a calculated one from the Alexandria database"}, "ground_state": {"method": "r²SCAN", "program": "our DFT code", "energy_above_hull_meV_per_atom": 10, "magnetic_order": "antiferromagnetic"}, "repeats": [{"of": "the infrared spectrum", "report": ["Where the record gives no value, any figure that this repeat has for it isn't a value either.", "The force constants were calculated again, by displacements in VASP with r²SCAN, on the first calculation's structure, with no atom relaxed again. The highest mode lies at 745 cm⁻¹. The lowest lies at 108i."]}], "notes_on_the_results": {"notes": ["No line or strength counts as a value, since the structure is unstable.", "The Born charges, as means over directions and each element's atoms, are 2.75 for Ba, 3.90 for Sr, 6.33 for Rh and −2.62 for O. A line's dipole needn't follow from the mean Born charges, since their principal values run from −4.27 to −1.80 for O. A flat surface's strongest phonon polariton, at which the permittivity is −1, lies at 703 cm⁻¹.", "An imaginary frequency means that in r²SCAN the crystal would distort along that vibration. Moving the atoms along the vibration at 109i cm⁻¹ would lower the space group to I4/m, R-3 or C2/m, or further, depending on how its components are combined.", "The remaining notes are on the crystal's structure and ground state.", "The crystal lies 10 meV per atom above another structure of this formula, one from Alexandria in space group P2_1/c.", "Without a U, the gap in r²SCAN of a compound with moments on an open d shell can be several times too narrow.", "The ground state leaves out spin–orbit coupling, which is strong on Rh, and can change or remove the moments, and with them the order and any gap."]}, "run_times": {"this_property": ["Our DFT code, r²SCAN finite-difference Γ-point phonons with their ground state (20 atoms, 108 k-points, spin-polarised): 3.7 min on 16 vCPUs (Intel Xeon).", "Our DFT code, r²SCAN single point with Berry-phase polarisation, 13 runs (20 atoms, 180 k-points, spin-polarised): 10 to 94 s each on 16 vCPUs (Intel Xeon), summing to 8.3 min.", "Our DFT code, HSE06 single point (20 atoms, 36 k-points, spin-polarised): 43 s on 16 vCPUs (Intel Xeon).", "Our DFT code, HSE06 DFPT permittivity and Born charges with their ground state (20 atoms, 36 k-points, further k-points of its own for the field's response, spin-polarised): 9.8 min on 32 vCPUs (Intel Xeon).", "Together these used 8.6 vCPU-hours."]}}